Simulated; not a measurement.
{"material": "amorphous B₀.₆Ga₀.₄O₁.₅ on InAs", "family": "amorphous insulators on silicon, germanium and other cubic channels", "design": {"channel": "InAs", "host": "B", "guest": "Ga", "share": 0.4, "nitrogen": 0}, "what": "one periodic stack of amorphous B₀.₆Ga₀.₄O₁.₅ and InAs(001), with two interfaces", "formula": "Ga31In48As40B47O129", "method": "A stack is periodic, with two abrupt interfaces on InAs(001), and has no native oxide, interlayer, hydrogen or fixed charge. Both of the channel's faces end in In. The insulator has just enough extra anions to take the electrons of the faces' cut bonds. The insulator was melted and quenched between the faces by the learned potential PET-MAD, with every mass set to 25 u, under restraints that keep the channel whole, its back bonds free of anions, the anions apart and the film unpolarised. Then r²SCAN relaxed it for up to about eight steps at one k-point, with the channel's inner planes held, and lined up the two sides by the potentials at their atoms. The insulator's edges are medians over 6 cells of the glass alone, which PET-MAD quenched and r²SCAN relaxed. They are from PBE0 with 1/ε∞ of exact exchange, in one snapshot of PET-MAD's zero-point and 300 K vibrations. The channel's edges are HSE06's at r²SCAN's lattice, with the valence edge raised as spin–orbit coupling raises r²SCAN's. The code is our DFT code, but for the channel's lattice and spin–orbit shift and the glass's ε∞, which are VASP's.", "check_against_measurements": {"summary": "This method failed its check, against internal photoemission from one group on 12 channels and photoemission from seven groups on silicon. Between channels, a change in the insulator's conduction edge over the channel's valence edge was 0.68 eV off (root mean square), where 0.5 was allowed and predicting no change gives 0.70. A change of insulator was 0.69 eV off for electrons, against 0.64, and 0.87 for holes, against 0.92. Without silica, both were about twice as far off as predicting no change. Against internal photoemission, the conduction edges of insulators other than silica lay 0.5 eV too low on silicon, on average, and 0.5 eV too high on germanium. Barriers for holes were 0.7 eV too high on average, and Al₂O₃'s and HfO₂'s on silicon 0.9 to 2.3 eV too high. Nine of the alloy channels weren't compared, SiGe among them. The channel's gap, which the barrier for electrons subtracts, is unchecked, as are the density, the permittivity and the bonds.", "properties": {}}, "caveats": ["The potential feels no long-range field, and it sets where the ions near the interface end up, and so the interface's dipole. Melting eight pairs again in r²SCAN moved their mean barriers by up to 0.7 eV, and the standard errors leave that out.", "A stack has a gap if r²SCAN gives it over 0.3 eV at its one k-point. The others are averaged in, and the mean is unsound if they are the majority.", "By our own rule, a cell is partly crystallised if its cations' strongest Bragg peak is over half a perfect crystal's. Glassy ones have 0.15 to 0.4 of it, and some lie between.", "The hybrid's gaps of these glasses can miss those of real films by about 2 eV either way. Silica's is 9.9 eV against a measured 8.9 (Afanas'ev and Stesmans, 2000)."], "this_stack": {"electron_barrier_ev": 3.836, "hole_barrier_ev": 3.275, "r2scan_gap_at_one_k_point_ev": 1.145}, "mean_of_all_stacks": {"electron_barrier_ev": 3.417, "hole_barrier_ev": 3.695, "percent_with_a_gap": 100.0}, "partly_crystallised": false, "strongest_bragg_peak_of_the_cations": 0.1, "mean_atom_of_the_channel_faces": {"bonds_to_insulator_anions": 2.312, "bonds_to_insulator_cations": 0.25, "bonds_along_the_face": 0.0, "share_with_under_four_bonds": 0.0}, "largest_force_left_ev_angstrom": 0.066, "quench_ps": 13.8, "structure_from_learned_potential": {"lattice_angstrom": [[12.219, 0.0, 0.0], [0.0, 12.219, 0.0], [0.0, 0.0, 36.939]], "sites_fractional": [["In", 0.9584, 0.9832, 0.4202], ["In", 0.2908, 0.2901, 0.4073], ["In", 0.0103, 0.5067, 0.41], ["In", 0.2253, 0.7268, 0.4212], ["In", 0.4982, 0.9791, 0.4123], ["In", 0.7657, 0.2815, 0.4069], ["In", 0.5295, 0.5382, 0.4119], ["In", 0.7578, 0.7578, 0.4049], ["As", 0.1312, 0.3783, 0.3699], ["As", 0.3839, 0.1267, 0.3741], ["As", 0.1123, 0.8742, 0.3811], ["As", 0.3726, 0.6394, 0.3741], ["As", 0.6262, 0.3923, 0.3692], ["As", 0.8726, 0.1259, 0.3735], ["As", 0.6265, 0.8777, 0.3668], ["As", 0.887, 0.6304, 0.3693], ["In", 0.0026, 0.2497, 0.3309], ["In", 0.2476, 0.0013, 0.3348], ["In", 0.0089, 0.7591, 0.3302], ["In", 0.2579, 0.5079, 0.3308], ["In", 0.503, 0.2538, 0.3308], ["In", 0.7526, 0.0059, 0.3292], ["In", 0.4974, 0.7508, 0.3293], ["In", 0.7569, 0.5063, 0.329], ["As", 0.125, 0.125, 0.2894], ["As", 0.375, 0.375, 0.2894], ["As", 0.125, 0.625, 0.2894], ["As", 0.375, 0.875, 0.2894], ["As", 0.625, 0.125, 0.2894], ["As", 0.875, 0.375, 0.2894], ["As", 0.625, 0.625, 0.2894], ["As", 0.875, 0.875, 0.2894], ["In", 0.0, 0.0, 0.2481], ["In", 0.25, 0.25, 0.2481], ["In", 0.0, 0.5, 0.2481], ["In", 0.25, 0.75, 0.2481], ["In", 0.5, 0.0, 0.2481], ["In", 0.75, 0.25, 0.2481], ["In", 0.5, 0.5, 0.2481], ["In", 0.75, 0.75, 0.2481], ["As", 0.125, 0.375, 0.2067], ["As", 0.375, 0.125, 0.2067], ["As", 0.125, 0.875, 0.2067], ["As", 0.375, 0.625, 0.2067], ["As", 0.625, 0.375, 0.2067], ["As", 0.875, 0.125, 0.2067], ["As", 0.625, 0.875, 0.2067], ["As", 0.875, 0.625, 0.2067], ["In", 0.0, 0.25, 0.1654], ["In", 0.25, 0.0, 0.1654], ["In", 0.0, 0.75, 0.1654], ["In", 0.25, 0.5, 0.1654], ["In", 0.5, 0.25, 0.1654], ["In", 0.75, 0.0, 0.1654], ["In", 0.5, 0.75, 0.1654], ["In", 0.75, 0.5, 0.1654], ["As", 0.125, 0.125, 0.124], ["As", 0.375, 0.375, 0.124], ["As", 0.125, 0.625, 0.124], ["As", 0.375, 0.875, 0.124], ["As", 0.625, 0.125, 0.124], ["As", 0.875, 0.375, 0.124], ["As", 0.625, 0.625, 0.124], ["As", 0.875, 0.875, 0.124], ["In", 0.001, 0.0003, 0.0821], ["In", 0.2473, 0.2514, 0.0805], ["In", 0.0077, 0.4954, 0.0839], ["In", 0.2516, 0.7511, 0.0808], ["In", 0.5004, 0.9951, 0.0832], ["In", 0.7519, 0.2507, 0.0839], ["In", 0.4966, 0.501, 0.0814], ["In", 0.7505, 0.7529, 0.0836], ["As", 0.1331, 0.3911, 0.0372], ["As", 0.3635, 0.1053, 0.0426], ["As", 0.108, 0.8608, 0.0402], ["As", 0.3854, 0.6314, 0.0367], ["As", 0.625, 0.371, 0.0425], ["As", 0.888, 0.1441, 0.041], ["As", 0.6306, 0.8765, 0.0405], ["As", 0.8873, 0.6293, 0.0462], ["In", 0.9906, 0.2896, 0.9961], ["In", 0.2464, 0.9667, 0.0003], ["In", 0.0035, 0.7149, 0.9919], ["In", 0.2543, 0.518, 0.9914], ["In", 0.4974, 0.2322, 0.0072], ["In", 0.7367, 0.0387, 0.0082], ["In", 0.547, 0.7203, 0.998], ["In", 0.764, 0.4986, 0.0095], ["O", 0.1682, 0.765, 0.7066], ["O", 0.1254, 0.9998, 0.7333], ["Ga", 0.5879, 0.7399, 0.9067], ["Ga", 0.9496, 0.3524, 0.5199], ["O", 0.4856, 0.5793, 0.4668], ["Ga", 0.6129, 0.8475, 0.537], ["B", 0.3596, 0.3433, 0.9659], ["O", 0.3331, 0.8422, 0.5785], ["B", 0.613, 0.1258, 0.4687], ["O", 0.7773, 0.475, 0.9121], ["O", 0.2099, 0.7291, 0.9118], ["B", 0.1521, 0.3188, 0.4793], ["Ga", 0.6819, 0.4456, 0.7745], ["O", 0.9337, 0.6521, 0.7614], ["B", 0.7877, 0.3163, 0.7167], ["B", 0.0171, 0.1633, 0.4809], ["O", 0.6346, 0.3034, 0.8818], ["O", 0.5261, 0.9657, 0.5448], ["O", 0.3762, 0.604, 0.7152], ["B", 0.1767, 0.0367, 0.7632], ["Ga", 0.3409, 0.1283, 0.9297], ["O", 0.4608, 0.4245, 0.6997], ["Ga", 0.0525, 0.8879, 0.7127], ["O", 0.2123, 0.1176, 0.661], ["B", 0.7623, 0.0634, 0.5139], ["B", 0.7637, 0.0287, 0.646], ["O", 0.7813, 0.1481, 0.7972], ["O", 0.5728, 0.1365, 0.5954], ["B", 0.1856, 0.7533, 0.9487], ["O", 0.2341, 0.7715, 0.6452], ["O", 0.6391, 0.8819, 0.9214], ["B", 0.4362, 0.4115, 0.7797], ["O", 0.5752, 0.1279, 0.9007], ["O", 0.3471, 0.9035, 0.4291], ["Ga", 0.5924, 0.7151, 0.4713], ["Ga", 0.4172, 0.2762, 0.702], ["B", 0.5124, 0.2247, 0.7684], ["O", 0.7023, 0.0914, 0.7414], ["B", 0.1851, 0.7178, 0.672], ["B", 0.773, 0.686, 0.9537], ["O", 0.7274, 0.0424, 0.6802], ["O", 0.1624, 0.6601, 0.9727], ["O", 0.2877, 0.4021, 0.9452], ["O", 0.2143, 0.0777, 0.9572], ["B", 0.8296, 0.3945, 0.462], ["Ga", 0.2164, 0.6735, 0.7449], ["O", 0.3059, 0.7592, 0.775], ["O", 0.4942, 0.1983, 0.7338], ["O", 0.1772, 0.531, 0.751], ["O", 0.3224, 0.6709, 0.5493], ["O", 0.0926, 0.3998, 0.4978], ["O", 0.4713, 0.3648, 0.6015], ["O", 0.3886, 0.3841, 0.9986], ["O", 0.4293, 0.52, 0.5477], ["O", 0.8132, 0.9801, 0.4964], ["B", 0.4458, 0.8156, 0.8563], ["O", 0.0785, 0.8201, 0.951], ["O", 0.5362, 0.7242, 0.5185], ["O", 0.3969, 0.4152, 0.873], ["O", 0.0555, 0.1962, 0.9566], ["B", 0.7443, 0.1133, 0.7086], ["B", 0.7002, 0.5502, 0.9077], ["O", 0.6209, 0.0544, 0.4417], ["B", 0.1009, 0.0996, 0.9504], ["O", 0.0736, 0.6283, 0.5255], ["O", 0.6606, 0.3044, 0.6512], ["O", 0.8888, 0.956, 0.5898], ["Ga", 0.5888, 0.0419, 0.9389], ["B", 0.8908, 0.7237, 0.7361], ["O", 0.2081, 0.1484, 0.7635], ["B", 0.0754, 0.1114, 0.5662], ["O", 0.1137, 0.6015, 0.4436], ["Ga", 0.9201, 0.3019, 0.6662], ["B", 0.0692, 0.4588, 0.8918], ["B", 0.7764, 0.912, 0.5929], ["O", 0.8324, 0.8694, 0.4437], ["B", 0.2224, 0.2472, 0.7484], ["Ga", 0.2787, 0.3508, 0.8937], ["O", 0.1007, 0.4177, 0.6713], ["O", 0.4305, 0.0064, 0.9432], ["O", 0.8917, 0.3988, 0.4293], ["B", 0.0745, 0.7234, 0.5433], ["B", 0.3484, 0.5702, 0.567], ["O", 0.8368, 0.1021, 0.6296], ["O", 0.9875, 0.7744, 0.5581], ["O", 0.7339, 0.3111, 0.574], ["O", 0.4075, 0.2437, 0.9565], ["B", 0.7176, 0.626, 0.7311], ["O", 0.7952, 0.6922, 0.7175], ["O", 0.2988, 0.3052, 0.5466], ["B", 0.6928, 0.1394, 0.7751], ["O", 0.5939, 0.177, 0.7881], ["O", 0.8814, 0.6351, 0.956], ["O", 0.0708, 0.0247, 0.5442], ["O", 0.7183, 0.1452, 0.8579], ["Ga", 0.0814, 0.0548, 0.6512], ["B", 0.7295, 0.8889, 0.9435], ["O", 0.2819, 0.4773, 0.6745], ["O", 0.3856, 0.9971, 0.6257], ["O", 0.5278, 0.4762, 0.7725], ["O", 0.7862, 0.8033, 0.9579], ["O", 0.1521, 0.1928, 0.565], ["O", 0.4988, 0.7196, 0.7762], ["O", 0.4445, 0.5506, 0.6535], ["O", 0.8666, 0.4434, 0.4925], ["B", 0.0797, 0.9113, 0.9279], ["B", 0.8336, 0.3402, 0.5863], ["O", 0.0221, 0.6099, 0.8172], ["O", 0.3379, 0.1409, 0.5798], ["O", 0.3887, 0.8684, 0.8828], ["O", 0.003, 0.9503, 0.6712], ["O", 0.8349, 0.3601, 0.626], ["O", 0.6161, 0.6051, 0.7111], ["O", 0.0322, 0.2097, 0.6636], ["O", 0.8747, 0.405, 0.9787], ["B", 0.2749, 0.7706, 0.56], ["O", 0.2838, 0.2022, 0.8936], ["B", 0.3841, 0.5229, 0.6875], ["O", 0.8556, 0.3884, 0.6997], ["O", 0.5445, 0.255, 0.5344], ["O", 0.2722, 0.3018, 0.632], ["Ga", 0.4969, 0.6064, 0.7456], ["O", 0.9909, 0.5145, 0.8714], ["O", 0.9937, 0.1237, 0.594], ["Ga", 0.4023, 0.647, 0.5043], ["Ga", 0.6644, 0.1885, 0.5576], ["O", 0.7203, 0.6639, 0.9166], ["B", 0.727, 0.3875, 0.6409], ["O", 0.2655, 0.2645, 0.7124], ["B", 0.1685, 0.505, 0.6726], ["Ga", 0.3899, 0.8592, 0.9312], ["O", 0.7369, 0.3329, 0.4589], ["B", 0.7793, 0.8926, 0.4765], ["Ga", 0.4356, 0.3667, 0.5514], ["O", 0.2434, 0.3476, 0.4601], ["B", 0.4103, 0.7667, 0.7905], ["O", 0.1256, 0.8984, 0.8949], ["O", 0.7103, 0.3384, 0.7411], ["Ga", 0.4616, 0.0296, 0.5827], ["O", 0.4467, 0.2023, 0.6591], ["O", 0.1423, 0.6125, 0.669], ["O", 0.4466, 0.3032, 0.7856], ["Ga", 0.2704, 0.8955, 0.6203], ["O", 0.507, 0.8297, 0.452], ["O", 0.6029, 0.117, 0.9835], ["O", 0.1574, 0.4151, 0.8763], ["O", 0.7198, 0.5838, 0.7644], ["O", 0.694, 0.6366, 0.9803], ["Ga", 0.3277, 0.1469, 0.632], ["B", 0.6418, 0.1929, 0.8805], ["B", 0.9026, 0.0633, 0.6023], ["Ga", 0.535, 0.4062, 0.8824], ["O", 0.6863, 0.1308, 0.497], ["O", 0.6993, 0.4931, 0.6451], ["O", 0.6611, 0.6483, 0.4331], ["O", 0.0012, 0.0696, 0.463], ["O", 0.9418, 0.213, 0.5024], ["B", 0.515, 0.2716, 0.4986], ["O", 0.191, 0.7759, 0.8495], ["O", 0.3406, 0.4689, 0.7781], ["B", 0.2632, 0.2136, 0.5628], ["O", 0.5296, 0.2032, 0.4702], ["O", 0.04, 0.0092, 0.9399], ["Ga", 0.1383, 0.5497, 0.491], ["Ga", 0.1973, 0.8341, 0.8053], ["O", 0.731, 0.8493, 0.5678], ["O", 0.9266, 0.359, 0.5684], ["B", 0.017, 0.6656, 0.7854], ["Ga", 0.0423, 0.9053, 0.5727], ["O", 0.5347, 0.7511, 0.8621], ["O", 0.1963, 0.3418, 0.7662], ["O", 0.1981, 0.9761, 0.7933], ["O", 0.0433, 0.4531, 0.9283], ["Ga", 0.3507, 0.4332, 0.6262], ["Ga", 0.369, 0.4455, 0.4667], ["B", 0.395, 0.8308, 0.452], ["Ga", 0.5459, 0.2532, 0.6257], ["O", 0.1344, 0.9581, 0.6107], ["Ga", 0.9039, 0.4904, 0.9371], ["O", 0.1193, 0.2143, 0.4755], ["O", 0.2923, 0.534, 0.5952], ["O", 0.8042, 0.209, 0.7023], ["Ga", 0.5786, 0.5113, 0.6724], ["O", 0.4871, 0.7462, 0.9451], ["Ga", 0.1705, 0.2786, 0.6692], ["O", 0.2876, 0.5451, 0.4918], ["O", 0.5957, 0.5365, 0.8964], ["O", 0.7272, 0.9432, 0.625], ["O", 0.103, 0.7377, 0.7774], ["O", 0.3304, 0.7544, 0.47], ["B", 0.8241, 0.3785, 0.8262], ["B", 0.1775, 0.7998, 0.8843], ["O", 0.7166, 0.3977, 0.8183], ["B", 0.9718, 0.5253, 0.8349], ["O", 0.4058, 0.4119, 0.4203], ["O", 0.1702, 0.7901, 0.5489], ["B", 0.7818, 0.192, 0.8319], ["O", 0.4076, 0.8297, 0.8212], ["O", 0.9004, 0.4575, 0.818], ["O", 0.7714, 0.0868, 0.5495], ["O", 0.7473, 0.9953, 0.9534], ["O", 0.4541, 0.3644, 0.4973], ["B", 0.2361, 0.447, 0.7649], ["O", 0.6972, 0.8271, 0.4902], ["O", 0.8532, 0.2771, 0.8387], ["O", 0.9324, 0.8219, 0.7293], ["O", 0.2749, 0.8325, 0.9628]]}, "structure_after_r2scan": {"lattice_angstrom": [[12.219, 0.0, 0.0], [0.0, 12.219, 0.0], [0.0, 0.0, 36.939]], "sites_fractional": [["In", 0.9487, 0.9689, 0.4234], ["In", 0.2802, 0.2785, 0.407], ["In", 0.9996, 0.499, 0.4109], ["In", 0.2151, 0.7122, 0.4234], ["In", 0.4945, 0.9685, 0.4164], ["In", 0.7633, 0.2711, 0.4079], ["In", 0.5178, 0.5254, 0.4129], ["In", 0.7476, 0.7474, 0.4083], ["As", 0.1246, 0.3747, 0.3702], ["As", 0.3829, 0.1181, 0.3757], ["As", 0.108, 0.8669, 0.3836], ["As", 0.3666, 0.6341, 0.3751], ["As", 0.6233, 0.3841, 0.3707], ["As", 0.8723, 0.1168, 0.3748], ["As", 0.6229, 0.873, 0.369], ["As", 0.88, 0.6268, 0.3705], ["In", 0.9976, 0.2446, 0.3313], ["In", 0.2459, 0.9973, 0.3354], ["In", 0.005, 0.7554, 0.3315], ["In", 0.2538, 0.5038, 0.3312], ["In", 0.4989, 0.2485, 0.3316], ["In", 0.7488, 0.0014, 0.3302], ["In", 0.4942, 0.7476, 0.3305], ["In", 0.7516, 0.5013, 0.3299], ["As", 0.125, 0.125, 0.2894], ["As", 0.375, 0.375, 0.2894], ["As", 0.125, 0.625, 0.2894], ["As", 0.375, 0.875, 0.2894], ["As", 0.625, 0.125, 0.2894], ["As", 0.875, 0.375, 0.2894], ["As", 0.625, 0.625, 0.2894], ["As", 0.875, 0.875, 0.2894], ["In", 0.0, 0.0, 0.2481], ["In", 0.25, 0.25, 0.2481], ["In", 0.0, 0.5, 0.2481], ["In", 0.25, 0.75, 0.2481], ["In", 0.5, 0.0, 0.2481], ["In", 0.75, 0.25, 0.2481], ["In", 0.5, 0.5, 0.2481], ["In", 0.75, 0.75, 0.2481], ["As", 0.125, 0.375, 0.2067], ["As", 0.375, 0.125, 0.2067], ["As", 0.125, 0.875, 0.2067], ["As", 0.375, 0.625, 0.2067], ["As", 0.625, 0.375, 0.2067], ["As", 0.875, 0.125, 0.2067], ["As", 0.625, 0.875, 0.2067], ["As", 0.875, 0.625, 0.2067], ["In", 0.0, 0.25, 0.1654], ["In", 0.25, 0.0, 0.1654], ["In", 0.0, 0.75, 0.1654], ["In", 0.25, 0.5, 0.1654], ["In", 0.5, 0.25, 0.1654], ["In", 0.75, 0.0, 0.1654], ["In", 0.5, 0.75, 0.1654], ["In", 0.75, 0.5, 0.1654], ["As", 0.125, 0.125, 0.124], ["As", 0.375, 0.375, 0.124], ["As", 0.125, 0.625, 0.124], ["As", 0.375, 0.875, 0.124], ["As", 0.625, 0.125, 0.124], ["As", 0.875, 0.375, 0.124], ["As", 0.625, 0.625, 0.124], ["As", 0.875, 0.875, 0.124], ["In", 0.0055, 0.9967, 0.0812], ["In", 0.2477, 0.2504, 0.0801], ["In", 0.0103, 0.4927, 0.0832], ["In", 0.2508, 0.7529, 0.0795], ["In", 0.5017, 0.9933, 0.0826], ["In", 0.7539, 0.2489, 0.0831], ["In", 0.4966, 0.5007, 0.0807], ["In", 0.7506, 0.7514, 0.0833], ["As", 0.1345, 0.387, 0.0361], ["As", 0.3642, 0.1049, 0.0428], ["As", 0.1148, 0.8658, 0.0374], ["As", 0.3818, 0.627, 0.0359], ["As", 0.6268, 0.3702, 0.0419], ["As", 0.8912, 0.1409, 0.0402], ["As", 0.6288, 0.8703, 0.0395], ["As", 0.8875, 0.6269, 0.0464], ["In", 0.9943, 0.2828, 0.9941], ["In", 0.2631, 0.9686, 0.9955], ["In", 0.001, 0.7117, 0.9923], ["In", 0.2557, 0.5102, 0.988], ["In", 0.4989, 0.2307, 0.0078], ["In", 0.7388, 0.0323, 0.0089], ["In", 0.5458, 0.71, 0.997], ["In", 0.7691, 0.4937, 0.0083], ["O", 0.1414, 0.7389, 0.7083], ["O", 0.0975, 0.9706, 0.735], ["Ga", 0.5842, 0.724, 0.9048], ["Ga", 0.9436, 0.3358, 0.5256], ["O", 0.4768, 0.5578, 0.4687], ["Ga", 0.5992, 0.8202, 0.5408], ["B", 0.3671, 0.34, 0.9634], ["O", 0.3174, 0.8084, 0.5819], ["B", 0.6117, 0.1016, 0.4745], ["O", 0.781, 0.4693, 0.9092], ["O", 0.2029, 0.7187, 0.9127], ["B", 0.1379, 0.3005, 0.4786], ["Ga", 0.648, 0.4234, 0.779], ["O", 0.9012, 0.6266, 0.7646], ["B", 0.7746, 0.2923, 0.7235], ["B", 0.0003, 0.1484, 0.4841], ["O", 0.5925, 0.2912, 0.8943], ["O", 0.5113, 0.9373, 0.5481], ["O", 0.3462, 0.5746, 0.7169], ["B", 0.1474, 0.0101, 0.7647], ["Ga", 0.3687, 0.1257, 0.9249], ["O", 0.4317, 0.3953, 0.7012], ["Ga", 0.0241, 0.8627, 0.7127], ["O", 0.1884, 0.09, 0.6606], ["B", 0.7565, 0.0373, 0.5217], ["B", 0.7457, 0.0033, 0.6518], ["O", 0.7492, 0.1294, 0.8048], ["O", 0.5573, 0.1128, 0.5972], ["B", 0.1824, 0.7456, 0.9496], ["O", 0.2183, 0.7414, 0.6483], ["O", 0.6348, 0.8666, 0.9222], ["B", 0.4003, 0.3821, 0.7824], ["O", 0.5343, 0.1104, 0.9072], ["O", 0.3444, 0.8964, 0.4333], ["Ga", 0.5831, 0.6934, 0.4738], ["Ga", 0.393, 0.2465, 0.7039], ["B", 0.4826, 0.1999, 0.7704], ["O", 0.6801, 0.0683, 0.7476], ["B", 0.1616, 0.692, 0.6741], ["B", 0.7737, 0.6775, 0.9533], ["O", 0.71, 0.02, 0.6861], ["O", 0.1583, 0.6528, 0.9736], ["O", 0.3057, 0.402, 0.9401], ["O", 0.2275, 0.0754, 0.9522], ["B", 0.8284, 0.3742, 0.465], ["Ga", 0.1851, 0.6485, 0.7473], ["O", 0.2771, 0.7331, 0.777], ["O", 0.4728, 0.1714, 0.7356], ["O", 0.1458, 0.5054, 0.7511], ["O", 0.3071, 0.6425, 0.5499], ["O", 0.0853, 0.3798, 0.4997], ["O", 0.4525, 0.337, 0.6042], ["O", 0.3863, 0.3819, 0.9971], ["O", 0.4129, 0.4897, 0.5492], ["O", 0.8038, 0.9514, 0.5049], ["B", 0.4313, 0.8019, 0.8565], ["O", 0.0771, 0.8156, 0.9521], ["O", 0.5219, 0.7008, 0.5206], ["O", 0.4072, 0.4145, 0.8606], ["O", 0.07, 0.1945, 0.9555], ["B", 0.7238, 0.0925, 0.7146], ["B", 0.705, 0.5461, 0.9049], ["O", 0.6209, 0.0281, 0.4481], ["B", 0.1144, 0.0971, 0.9485], ["O", 0.058, 0.5996, 0.5274], ["O", 0.6475, 0.2724, 0.6524], ["O", 0.8692, 0.9236, 0.5953], ["Ga", 0.5812, 0.0218, 0.9438], ["B", 0.8612, 0.6937, 0.7373], ["O", 0.1767, 0.1222, 0.7646], ["B", 0.0585, 0.0782, 0.5701], ["O", 0.1031, 0.5886, 0.4457], ["Ga", 0.9277, 0.3187, 0.6706], ["B", 0.0745, 0.4394, 0.8904], ["B", 0.7562, 0.8822, 0.5994], ["O", 0.8207, 0.8551, 0.4484], ["B", 0.193, 0.2203, 0.7497], ["Ga", 0.2997, 0.3514, 0.8881], ["O", 0.0698, 0.3938, 0.6714], ["O", 0.4267, 0.9844, 0.9491], ["O", 0.8835, 0.3908, 0.4312], ["B", 0.0571, 0.6938, 0.5459], ["B", 0.3311, 0.5407, 0.5674], ["O", 0.817, 0.0742, 0.6335], ["O", 0.9689, 0.7437, 0.5604], ["O", 0.7268, 0.2916, 0.5781], ["O", 0.413, 0.2379, 0.9573], ["B", 0.6849, 0.5985, 0.7347], ["O", 0.7639, 0.6611, 0.7201], ["O", 0.2819, 0.2744, 0.5494], ["B", 0.666, 0.1207, 0.7801], ["O", 0.5664, 0.1632, 0.7915], ["O", 0.8812, 0.6251, 0.9559], ["O", 0.0489, 0.9926, 0.548], ["O", 0.671, 0.1354, 0.8635], ["Ga", 0.0531, 0.0352, 0.651], ["B", 0.7261, 0.8765, 0.9438], ["O", 0.2499, 0.4498, 0.6766], ["O", 0.3688, 0.9674, 0.628], ["O", 0.4941, 0.4442, 0.7749], ["O", 0.7879, 0.7946, 0.9579], ["O", 0.1363, 0.1586, 0.5688], ["O", 0.4683, 0.6862, 0.7794], ["O", 0.4152, 0.5208, 0.6554], ["O", 0.8636, 0.4225, 0.4957], ["B", 0.0799, 0.9059, 0.9285], ["B", 0.8243, 0.3244, 0.5915], ["O", 0.9959, 0.5756, 0.8184], ["O", 0.3234, 0.1117, 0.5824], ["O", 0.3782, 0.8579, 0.8833], ["O", 0.9761, 0.9312, 0.6724], ["O", 0.8216, 0.3463, 0.6309], ["O", 0.5847, 0.5745, 0.7147], ["O", 0.0094, 0.1938, 0.6675], ["O", 0.8778, 0.3984, 0.9771], ["B", 0.2582, 0.7396, 0.5626], ["O", 0.3062, 0.2029, 0.8902], ["B", 0.3534, 0.4938, 0.6893], ["O", 0.8414, 0.3671, 0.7071], ["O", 0.5377, 0.239, 0.5373], ["O", 0.2535, 0.2756, 0.6344], ["Ga", 0.4633, 0.5751, 0.7483], ["O", 0.9814, 0.4583, 0.869], ["O", 0.9798, 0.0879, 0.6002], ["Ga", 0.3893, 0.6284, 0.5047], ["Ga", 0.656, 0.1697, 0.5617], ["O", 0.7224, 0.6574, 0.9163], ["B", 0.7095, 0.3607, 0.6448], ["O", 0.241, 0.236, 0.7141], ["B", 0.1401, 0.4821, 0.6735], ["Ga", 0.3878, 0.8422, 0.9313], ["O", 0.7424, 0.3034, 0.4619], ["B", 0.7691, 0.8712, 0.4819], ["Ga", 0.4191, 0.3378, 0.5538], ["O", 0.2317, 0.3278, 0.4602], ["B", 0.3819, 0.739, 0.7928], ["O", 0.1191, 0.8873, 0.8949], ["O", 0.7014, 0.3161, 0.7503], ["Ga", 0.4487, 0.0031, 0.5857], ["O", 0.427, 0.1725, 0.6614], ["O", 0.1133, 0.5882, 0.6701], ["O", 0.4063, 0.2725, 0.7857], ["Ga", 0.2533, 0.8651, 0.6228], ["O", 0.5004, 0.8071, 0.453], ["O", 0.6009, 0.107, 0.9862], ["O", 0.1684, 0.4089, 0.8756], ["O", 0.6849, 0.5614, 0.7688], ["O", 0.6942, 0.629, 0.9799], ["Ga", 0.3099, 0.1153, 0.6342], ["B", 0.5997, 0.1842, 0.8879], ["B", 0.881, 0.0325, 0.6066], ["Ga", 0.5495, 0.4097, 0.8688], ["O", 0.6783, 0.104, 0.5048], ["O", 0.6751, 0.464, 0.6507], ["O", 0.6524, 0.6325, 0.4345], ["O", 0.9704, 0.0548, 0.468], ["O", 0.9416, 0.1938, 0.5115], ["B", 0.5075, 0.25, 0.5013], ["O", 0.1665, 0.7522, 0.8508], ["O", 0.3064, 0.4423, 0.7798], ["B", 0.247, 0.1828, 0.5656], ["O", 0.5312, 0.1817, 0.4735], ["O", 0.0489, 0.0064, 0.9407], ["Ga", 0.1279, 0.5289, 0.4922], ["Ga", 0.1696, 0.8095, 0.8067], ["O", 0.7095, 0.8203, 0.5742], ["O", 0.9182, 0.3463, 0.574], ["B", 0.9872, 0.6375, 0.7876], ["Ga", 0.0216, 0.8733, 0.577], ["O", 0.5253, 0.7441, 0.8612], ["O", 0.1627, 0.3159, 0.7661], ["O", 0.1699, 0.9515, 0.7952], ["O", 0.0502, 0.452, 0.9271], ["Ga", 0.3299, 0.4064, 0.627], ["Ga", 0.3606, 0.4238, 0.4681], ["B", 0.3891, 0.8157, 0.4539], ["Ga", 0.5277, 0.2262, 0.6287], ["O", 0.1157, 0.9228, 0.6141], ["Ga", 0.9077, 0.4828, 0.9353], ["O", 0.096, 0.2004, 0.4714], ["O", 0.2723, 0.5056, 0.5954], ["O", 0.7818, 0.187, 0.7093], ["Ga", 0.5499, 0.4847, 0.6749], ["O", 0.4844, 0.7273, 0.9438], ["Ga", 0.1517, 0.2469, 0.6704], ["O", 0.2771, 0.5268, 0.491], ["O", 0.6035, 0.5366, 0.8905], ["O", 0.7084, 0.9154, 0.6315], ["O", 0.0727, 0.7104, 0.7798], ["O", 0.3216, 0.7387, 0.4709], ["B", 0.773, 0.3731, 0.8354], ["B", 0.165, 0.7853, 0.8852], ["O", 0.6599, 0.394, 0.8283], ["B", 0.9424, 0.495, 0.837], ["O", 0.3967, 0.3971, 0.4211], ["O", 0.1526, 0.7595, 0.5526], ["B", 0.7387, 0.1788, 0.8382], ["O", 0.3815, 0.8058, 0.8225], ["O", 0.8419, 0.4558, 0.8259], ["O", 0.7666, 0.0669, 0.5569], ["O", 0.7394, 0.984, 0.954], ["O", 0.4361, 0.3345, 0.4987], ["B", 0.2031, 0.4211, 0.7655], ["O", 0.6864, 0.8035, 0.4942], ["O", 0.8025, 0.2708, 0.8447], ["O", 0.9069, 0.7873, 0.7271], ["O", 0.2739, 0.8194, 0.9631]]}, "definitions": "The barrier for holes is the channel's valence edge less the insulator's, and that for electrons is the insulator's conduction edge less the channel's. By our own rule, the glass's valence edge passes over one filled level for every 20 anions, which in oxides usually puts it 0.2 to 0.7 eV under the highest, and with nitrogen can put it further. Its conduction edge passes over up to as many empty levels that are spread over fewer than ten atoms.", "run_times": ["r²SCAN and HSE06 on the channel's crystal in our DFT code (8 atoms): 52 s on 16 vCPUs (AMD EPYC).", "melt, quench and vibrations of the glass with PET-MAD, 6 runs (125 atoms): 2,158 to 3,386 s each on 4 vCPUs (AMD EPYC).", "r²SCAN relaxation of the glass in our DFT code, 6 runs (125 atoms): 205 to 811 s each on 16 vCPUs (AMD EPYC, Intel Xeon).", "levels of the glass in our DFT code, once with HSE06 and twice with dielectric-dependent PBE0, 6 runs (125 atoms): 286 to 542 s each on 16 vCPUs (AMD EPYC).", "melt and quench of the insulator on the channel with PET-MAD, 10 runs (295 atoms): 752 to 2,390 s each on 16 vCPUs (AMD EPYC, Intel Xeon).", "r²SCAN relaxation of the stack in our DFT code, 10 runs (295 atoms): 322 to 538 s each on 16 vCPUs (AMD EPYC, Intel Xeon)."]}